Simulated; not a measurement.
{"formula": "Ag2IF·H2O", "space_group": "P2_1", "property": "second-order optical susceptibility", "method": {"name": "r²SCAN perturbation theory to third order, for the electrons at low frequency with the ions held, on the structure from r²SCAN+rVV10", "program": "The DFT code, with our own scripts for the figures over directions", "known_error": "In our tests on CdTe, ZnGeP₂, GaAs and ZnO, whose gaps in r²SCAN are under 1.5 eV, the largest entries were 1.2, 1.2, 1.35 and 3.2 times those measured with infrared light (ZnO's by Zu et al., arXiv:2304.14532), and a smaller entry was far rougher."}, "notes": ["The response has local fields but no excitons, and keeps r²SCAN's own gap, which is about 1.5 eV on its k-mesh, though a mesh can miss the band edges.", "d is half of χ⁽²⁾, in Voigt's notation with x along a, y along b and z normal to both. Symmetry, and Kleinman's at low frequency, gives the entries that aren't listed, and all change sign in the inverted crystal.", "A powder's d is Kurtz and Perry's root mean square over orientations, which ignores phase matching. The largest d is a size, without its sign.", "The groups that contain hydrogen are held in one orientation here. In a real crystal such groups often turn or are disordered, which can average their share of the effect away.", "The values leave out spin–orbit coupling.", "The remaining notes are on the crystal's structure and ground state.", "r²SCAN+rVV10 puts Cu's and Ag's filled d levels too high, so such a compound's gap is typically 1 to 2 eV too narrow, and can close."], "caution": "The crystal's structure or ground state is in some doubt; see the notes after the results.", "structure": {"cell": {"a": 4.644, "b": 7.849, "c": 6.063, "beta": 97.61}, "sites": [["Ag", "2a", 0.0061, 0, 0.2868], ["Ag", "2a", 0.1017, 0.6342, 0.3007], ["O", "2a", 0.2345, 0.9861, 0.9726], ["H", "2a", 0.2818, 0.8639, 0.9545], ["H", "2a", 0.4196, 1.0525, 0.9953], ["I", "2a", 0.3369, 0.2991, 0.4769], ["F", "2a", 0.3086, 0.6642, -0.0289]], "relaxed_in": "r²SCAN+rVV10", "starting_structure": "a calculated one from the Materials Project"}, "values": {"powder_d_pm_per_V": 1.74, "largest_d_with_pump_and_harmonic_polarised_alike_pm_per_V": 2.99, "light_polarised_for_that_d": "at θ = 60° from z and φ = 45° from x", "d_pm_per_V": {"d14": -1.81, "d16": -0.94, "d22": -0.91, "d23": -0.2}, "refractive_indices_for_light_polarised": {"along z": 1.891, "along a": 2.223, "along b": 2.269}, "miller_ratio_pm_per_V": 0.039}, "ground_state": {"method": "r²SCAN+rVV10", "program": "dft", "energy_above_hull_meV_per_atom": 0, "magnetic_order": "none"}, "notes_on_the_results": {"notes": ["Miller's ratio is the powder's d over the cube of the mean linear susceptibility. The run bounds its own numerical error at 0.02 pm/V in an entry of d.", "The remaining notes are on the crystal's structure and ground state.", "The crystal's relaxation moved far from the starting structure.", "The crystal's strongest bonds, judged by their lengths, formed layers before its relaxation, and now form a three-dimensional network."]}, "run_times": {"this_property": ["r²SCAN DFPT Raman tensors and χ⁽²⁾ with their ground state (14 atoms, 60 k-points, 378-point k-mesh for the density and further k-points of its own for the field's response): 15 min on 16 vCPUs (AMD EPYC)."]}}